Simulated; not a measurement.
{"property": "segregation of a dopant, solute or vacancy to a planar fault", "host": "Pt", "host_structure": "fcc", "fault": "intrinsic stacking fault on (1 1 1)", "guest": "Sc on a site of Pt", "series": ["Guests on sites of Pt at the intrinsic stacking fault on (1 1 1) in fcc Pt"], "definition": "A segregation energy is that of the cell with the guest at a site, less that with it at the reference, 12.6 Å from the fault's middle. A negative one means that the fault binds the guest.", "method": "r²SCAN, with plane waves and PAW, in a fixed periodic cell of 132 sites, in which the faults lie 25 Å apart and the guest 9.7 Å from its images. The learned potential PET-MAD, which knows no charge, relaxed 15 starts, with the guest or its neighbours pushed off each site. r²SCAN relaxed every atom, from each ideal site, keeping each start's symmetry. The plane waves faded out smoothly about a cutoff of 570 eV, with Gaussian smearing of 0.2 eV, and energies are taken to zero width. It was relaxed on 4×4×1 k-points, and its energy is on 7×7×2. The DFT code's search for lower electronic states ran on each final structure, on the coarser mesh, and included magnetic ones. PBEsol and RPBE repeated the main sites as single points on r²SCAN's structures, at 330 and 330 eV. The structures were scaled by 0.994 for PBEsol and 1.013 for RPBE, which brings the pure host to that functional's own volume. There is no spin–orbit coupling, and no vibration or temperature. Neighbours are listed out to 3.40 Å, or to 1.22 times the nearest one's distance if that is more.", "known_errors": "No segregation energy has been checked directly. The changes that they imply in an intrinsic fault's energy missed their check against four measured alloys of Cu and Ag, with 5 to 10% of solute: all fell, as measured, but the median error was 75% (8 mJ/m²), and the three of Cu fell too far. Wider or longer cells, or denser k-meshes, moved the energies of ten substitutional solutes in nonmagnetic elemental metals by 0.005 eV (5%) on average, and at most by 0.02. Larger cells weren't tried in compounds. A search with three times the starts and no symmetry changed one of 13 cases drawn at random, none of them an interstitial, by over 0.01 eV. That was Ni in TiN, by 0.06, which can leave its site in several directions. A metal's expansion is an estimate, corrected by the finer mesh's stress and a guessed stiffness, and can differ by 0.05 Å from its relaxed structure's.", "segregation_energy_on_the_site_nearest_the_fault's_middle_eV": {"r2SCAN": -0.085, "PBEsol": -0.095, "RPBE": -0.087}, "agreement": "The methods agree on the sign. They span 0.01, or 11% of their mean size.", "lowest_site_near_the_fault": {"height_ang": -3.46, "segregation_energy_eV": {"r2SCAN": -0.12, "PBEsol": -0.114, "RPBE": -0.107}}, "sites": [{"height_ang": -1.17, "segregation_energy_eV": {"r2SCAN": -0.085, "PBEsol": -0.095, "RPBE": -0.087}, "r2SCAN": {"without_the_guest": {"stacking": "hexagonal", "neighbours_ang": "6 Pt at 2.787, 3 Pt at 2.806, 3 Pt at 2.832", "bader_charge_e": -0.01}, "neighbours_ang": "6 Pt at 2.779, 3 Pt at 2.792, 3 Pt at 2.808", "move_off_the_site_ang": 0.06, "bader_charge_e": 1.71, "segregation_on_the_coarser_mesh_eV": -0.068}}, {"height_ang": -3.46, "segregation_energy_eV": {"r2SCAN": -0.12, "PBEsol": -0.114, "RPBE": -0.107}, "r2SCAN": {"without_the_guest": {"stacking": "cubic", "neighbours_ang": "3 Pt at 2.781, 6 Pt at 2.787, 3 Pt at 2.806", "bader_charge_e": 0.01}, "neighbours_ang": "9 Pt at 2.771, 3 Pt at 2.800", "move_off_the_site_ang": 0.07, "bader_charge_e": 1.7, "segregation_on_the_coarser_mesh_eV": -0.126}}, {"height_ang": -5.73, "segregation_energy_eV": {"r2SCAN": -0.037}, "r2SCAN": {"without_the_guest": {"stacking": "cubic", "neighbours_ang": "6 Pt at 2.783, 6 Pt at 2.787", "bader_charge_e": 0.0}, "neighbours_ang": "3 Pt at 2.762, 9 Pt at 2.771", "move_off_the_site_ang": 0.01, "bader_charge_e": 1.7, "segregation_on_the_coarser_mesh_eV": -0.06}}, {"height_ang": -10.28, "segregation_energy_eV": {"r2SCAN": 0.005}, "r2SCAN": {"without_the_guest": {"stacking": "cubic", "neighbours_ang": "12 Pt at 2.787", "bader_charge_e": 0.0}, "neighbours_ang": "12 Pt at 2.771", "move_off_the_site_ang": 0.0, "bader_charge_e": 1.7, "segregation_on_the_coarser_mesh_eV": 0.002}}, {"height_ang": -12.56, "role": "the reference", "stands_at_eV": 0.0, "r2SCAN": {"without_the_guest": {"stacking": "cubic", "neighbours_ang": "12 Pt at 2.787", "bader_charge_e": 0.0}, "neighbours_ang": "12 Pt at 2.772", "move_off_the_site_ang": 0.0, "bader_charge_e": 1.7}}], "change_in_the_fault's_energy_for_each_percent_of_those_sites_mJ_per_m2": {"about": "It's an estimate for dilute guests spread at random, with no segregation. One part sums the energies on the 6 atomic planes of Pt nearest the fault, and is uncertain by about 0.7, from the reference alone. The other is from the fault's own stress, as each per cent changes the lattice by +0.043%, taken as alike along all axes.", "r2SCAN": -9.8, "its_parts": {"from_the_sites": -11.5, "from_the_lattice": 1.7}}, "relaxation_volume_at_the_reference_from_the_cell's_pressure_r2SCAN_ang3": 2.0, "clean_fault_r2SCAN": {"energy_mJ_per_m2": 336, "expansion_along_the_normal_ang": 0.08, "volume_for_each_site_ang3": 15.36}, "perfect_crystal_r2SCAN": {"space_group": "Fm-3m (225)", "unstrained_cell_to_which_the_indices_refer": {"a_ang": 3.942, "b_ang": 3.942, "c_ang": 3.942, "alpha": 90.0, "beta": 90.0, "gamma": 90.0}, "bulk_modulus_at_fixed_shape_and_sites_GPa": 271}, "structures_r2SCAN": {"about": "The atoms are those nearest the guest, in Å from it, with z along the fault's normal.", "cell_ang": [[8.361, -4.827, 0.0], [0.0, 9.655, 0.0], [0.0, 0.0, 25.116]], "at_a_height_of_-1.17_ang": ["Sc 0.000 0.000 0.000", "Pt 1.387 2.407 -0.052", "Pt 2.778 -0.003 -0.052", "Pt -1.391 -2.405 -0.052", "Pt 1.391 -2.405 -0.052", "Pt -2.778 -0.003 -0.052", "Pt -1.387 2.407 -0.052", "Pt 1.418 0.819 2.262", "Pt 0.000 -1.637 2.262", "Pt -1.418 0.819 2.262", "Pt 1.382 0.798 -2.311", "Pt 0.000 -1.596 -2.311", "Pt -1.382 0.798 -2.311", "Pt -2.780 -1.605 2.270", "Pt 2.780 -1.605 2.270", "Pt 0.000 3.210 2.270", "Pt -2.798 -1.615 -2.351", "Pt 2.798 -1.615 -2.351", "Pt 0.000 3.230 -2.351", "Pt 0.000 0.000 4.554", "Pt 4.177 2.412 -0.066", "Pt 0.000 -4.823 -0.066", "Pt -4.177 2.412 -0.066", "Pt 1.396 -4.033 2.267", "Pt -2.795 3.226 2.267", "Pt 2.773 3.212 -2.362", "Pt 4.168 0.795 -2.362", "Pt -1.395 -4.008 -2.362", "Pt 1.395 -4.008 -2.362", "Pt -4.168 0.795 -2.362"], "at_the_reference": ["Sc 0.000 0.000 0.000", "Pt 1.387 0.801 -2.263", "Pt 1.386 2.400 0.000", "Pt 2.772 0.000 0.000", "Pt -1.387 -0.801 2.263", "Pt -1.386 -2.400 0.000", "Pt 1.387 -0.801 2.263", "Pt 0.000 -1.601 -2.263", "Pt 1.386 -2.400 0.000", "Pt -2.772 0.000 0.000", "Pt 0.000 1.601 2.263", "Pt -1.387 0.801 -2.263", "Pt -1.386 2.400 0.000", "Pt 2.797 1.615 2.275", "Pt -2.797 -1.615 -2.275", "Pt 0.000 -3.229 2.275", "Pt 2.797 -1.615 -2.275", "Pt -2.797 1.615 2.275", "Pt 0.000 3.229 -2.275", "Pt -4.171 -0.796 2.275", "Pt 2.775 3.214 -2.275", "Pt -2.775 -3.214 2.275", "Pt 4.171 0.796 -2.275", "Pt -1.396 -4.010 -2.275", "Pt 2.775 -3.214 2.275", "Pt 1.396 -4.010 -2.275", "Pt 4.171 -0.796 2.275", "Pt -4.171 0.796 -2.275", "Pt -1.396 4.010 2.275", "Pt -2.775 3.214 -2.275"]}, "run_times": ["r²SCAN relaxation of the perfect crystal, in the DFT code (1 atoms): 16 s on 8 vCPUs (AMD EPYC).", "r²SCAN relaxation of a fault, with single points of it and of the perfect crystal, in the DFT code (11 atoms): 445 s on 16 vCPUs (AMD EPYC).", "a search of a guest's sites and forms on the learned potential PET-MAD (132 atoms): 67 s on 16 vCPUs (AMD EPYC).", "r²SCAN runs of the wide cell without a guest, in the DFT code, 2 runs (132 atoms): 104 to 540 s each on 16 vCPUs (AMD EPYC, AMD EPYC 9755).", "r²SCAN relaxation and single point of a guest at one site, in the DFT code, 5 runs (132 atoms): 1,944 to 2,970 s each on 16 vCPUs (AMD EPYC, AMD EPYC 9755, Intel Xeon).", "PBEsol search for the perfect crystal's volume, in the DFT code (1 atoms): 5 s on 8 vCPUs (AMD EPYC).", "PBEsol single points on r²SCAN's structures, in the DFT code, 3 runs (132 atoms): 581 to 914 s each on 16 vCPUs (AMD EPYC, AMD EPYC 9755, Intel Xeon).", "RPBE search for the perfect crystal's volume, in the DFT code (1 atoms): 5 s on 8 vCPUs (AMD EPYC).", "RPBE single points on r²SCAN's structures, in the DFT code, 3 runs (132 atoms): 392 to 1,155 s each on 16 vCPUs (Intel Xeon, Intel Xeon 6975P-C)."]}